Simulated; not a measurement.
{"formula": "Cu2CdSnSe2S2", "space_group": "C2", "property": "point defect", "of": {"defect": "Sn vacancy"}, "method": {"name": "HSE06 supercell at one k-point, with the atoms held where r²SCAN left them after a search in PBEsol, and corrected for its size", "program": "VASP 6.6.1, with our DFT code for the band gap and the permittivities, and pydefect 0.10.1 for the correction"}, "notes": ["Charges from +2 to −4 were calculated, in a supercell of 48 atoms whose images lie 10.6 Å apart. There, at one mean-value k-point, away from Γ, VASP relaxed 44 defect structures with PBEsol, and then, with r²SCAN, the best at each charge that the defect held. A relaxation stops, often at its first step in the second functional, once it is predicted to gain under 4 meV more in the first or 8 meV in the second, and that gain is counted. One that runs out of steps may have up to 50 meV left. The size correction (after Kumagai and Oba) uses a static permittivity of 12.2 to 12.8 by axis, from our DFT code's perturbation theory with r²SCAN. That functional gives this crystal a direct gap of only 0.12 eV, so the permittivity is a rough one, from a coarse k-mesh that avoids the points of high symmetry.", "The remaining notes are on the crystal's structure and ground state.", "r²SCAN puts Cu's and Ag's filled d levels too high, so such a compound's gap is typically 0.6 to 1.1 eV too narrow, and can close."], "caution": "Some of these results are doubtful; see the notes after them.", "values": {"host_band_gap_eV": 0.86}, "structure": {"cell": {"a": 12.514, "b": 5.706, "c": 5.722, "beta": 116.73}, "sites": [["Cu", "4c", 0.2497, 0, 0.7203], ["Cd", "2a", 0, 0.992, 0], ["Sn", "2b", 0, 0.5105, 0.5], ["Se", "4c", 0.143, 0.2598, 0.8858], ["S", "4c", 0.1374, 0.7453, 0.3945]], "relaxed_in": "r²SCAN", "starting_structure": "a calculated one from the Open Quantum Materials Database"}, "ground_state": {"method": "r²SCAN", "program": "our DFT code", "energy_above_hull_meV_per_atom": 16, "magnetic_order": "none"}, "notes_on_the_results": {"notes": ["VASP then ran HSE06 on five of the defect's structures and on the perfect cell, with the atoms held. Those are the states that were stable in r²SCAN or might become so, and the hybrid hasn't tested any other charge. The valence-band top is the perfect cell's highest level, moved by r²SCAN's step from its k-point to the true top, and the gap of 0.9 eV is HSE06's by our DFT code. These values leave out spin–orbit coupling, which hardly changes the ground state's gap.", "As the Fermi level rises through the gap, the defect's charge goes from +2 to +1, then 0, then −1. (+2/+1) lies 0.17 eV above the valence-band top and 0.69 eV below the conduction-band bottom. (+1/0) lies 0.58 eV above the valence-band top and 0.28 eV below the conduction-band bottom. (0/−1) lies 0.63 eV above the valence-band top and 0.23 eV below the conduction-band bottom.", "Counting from the valence-band top, the study from r²SCAN's energies, in the same gap, has (+2/+1) at 0.29 eV; (+1/0) at 0.66 eV; (0/−2) at 0.70 eV.", "At a charge of −1, with one unpaired electron and 68% of the atoms' spin on two S and four Cu, its 2 nearest S (at first 2.46 Å away) move about 0.05 Å inwards, and its 2 nearest Se (at first 2.56 Å away) move about 0.7 Å inwards, and two Se have formed a bond of 2.45 Å. At a charge of 0, one Se atom nearby moves 3.0 Å, into the empty site, and then has 2 S at 2.44 to 2.59 Å and 1 Se at 2.55 Å. At a charge of +1, with one unpaired electron and 57% of the atoms' spin on two S and one Se, one Se atom nearby moves 2.7 Å, into the empty site, and then has 2 S at 2.39 to 2.56 Å and 1 Se at 2.52 Å. At a charge of +2, one Se atom nearby moves 2.5 Å, into the empty site, and then has 2 S at 2.33 to 2.44 Å and 1 Se at 2.50 Å.", "At a charge of −2 or above, the vacancy's holes can bond the anions around it in many ways. So further starting structures brought those anions together, or moved one towards the empty site. The most promising new structures, if any, were also relaxed in r²SCAN, and count where it finds them clearly lower. A still lower one isn't ruled out. That near the valence-band top, and at so high a charge, (+2/+1) may not lie in the gap at all, given the error of the correction for the cell's size. Not every starting structure settled in the search for a distortion that traps an electron at a charge of +2, so a lower state at a charge of +1 may have been missed.", "At a charge of 0, +1 and +2 it has in effect become Se on Sn's site beside a vacancy of Se. No barrier to that change was calculated, so a plain vacancy may persist, with other levels. Only the nearest neighbours are listed, so longer bonds may be left out.", "The charge 0 is stable by only 0.03 eV, which is within this method's error, so it may not be stable at all."], "on_the_method": {"known_error": "This sort of defect wasn't checked systematically, but donors' levels deeper than 0.1 eV were 0.3 eV from measured ones on average, and anion vacancies' 0.5 eV."}}, "run_times": {"this_property": ["Our DFT code, r²SCAN single point (8 atoms, 48 k-points): 10 s on 4 vCPUs (AMD EPYC).", "Our DFT code, HSE06 single point with band energies, 2 runs (8 atoms, 75 k-points): 2.0 min (bands at 1 k-point) and 2.0 min (bands at 5 k-points) on 16 vCPUs (AMD EPYC).", "Our DFT code, HSE06 single point (8 atoms, 75 k-points): 82 s on 16 vCPUs (AMD EPYC).", "Our DFT code, r²SCAN single point with band energies (8 atoms, 5×5×5 k-mesh, bands at 4 k-points): 16 s on 4 vCPUs (AMD EPYC).", "Our DFT code, r²SCAN DFPT permittivity and Born charges with their ground state (8 atoms, 48 k-points): 2.9 min on 16 vCPUs (AMD EPYC).", "Our DFT code, r²SCAN DFPT Γ-point phonons with their ground state (8 atoms, 48 k-points): 16 min on 16 vCPUs (AMD EPYC).", "pydefect, finite-size charge corrections, 53 runs: 2 to 4 s each on 4 vCPUs (AMD EPYC), summing to 2.1 min.", "Its runs, timed or not, include those on the perfect crystal, and the semilocal search for the defect's structures."]}}